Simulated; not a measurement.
{"formula": "Hf4GeC3", "space_group": "P6_3/mmc", "property": "relaxed structure and formation energy", "method": {"name": "r²SCAN", "program": "dft", "known_error": "On alloys and other crystals with few anions or none in our tests, it missed measured formation enthalpies by 0.05 eV per atom and volumes by 1.5% on average. Its competing phases and elements may have used any of our builds. Put on one zero, their energies agreed within 0.13 meV per atom in nine of ten, but about one magnetic run in fifty ended in another state."}, "notes": ["A learned potential took the relaxation's first steps, and DFT finished it. No distortion of lower symmetry was looked for, except any that an order of spins or orbitals brings, so the crystal may be unstable against one.", "The values with spin–orbit coupling rest on a further run, with no atom moved. All the others leave it out.", "The hull is built from a list of measured and predicted phases of these elements, in the same method. Most of those were relaxed by a learned potential and then loosely by DFT, which in a few left the potential's cell as it was.", "In our tests the cohesive energies of 22 transition metals missed by 0.4 eV per atom on average, and a compound carries its elements' errors in proportion.", "The states at the Fermi level are averaged over about 0.1 eV.", "A label such as Hf1 counts that element's sites, in the structure's order.", "Our list of phases has no other structure of this formula, so none was compared."], "structure": {"cell": {"a": 3.306, "c": 23.977}, "sites": [["Hf", "4e", 0, 0, 0.162], ["Hf", "4f", "1/3", "2/3", 0.0539], ["Ge", "2c", "1/3", "2/3", 0.25], ["C", "2a", 0, 0, 0], ["C", "4f", "1/3", "2/3", 0.6135]], "relaxed_in": "r²SCAN", "before_relaxation": {"source": "a guess, made by putting other elements into another crystal's structure, and relaxing or resizing it with learned potentials", "space_group": "P6_3/mmc", "cell": {"a": 3.306, "c": 23.915}, "sites": [["Hf", "4e", 0, 0, 0.1626], ["Hf", "4f", "1/3", "2/3", 0.0544], ["Ge", "2c", "1/3", "2/3", 0.25], ["C", "2a", 0, 0, 0], ["C", "4f", "1/3", "2/3", 0.614]]}}, "values": {"formation_energy_eV_per_atom": -1.013, "energy_above_hull_meV_per_atom": 0, "cohesive_energy_eV_per_atom": 7.53, "band_gap_eV": 0.0, "states_at_fermi_level_per_eV_per_atom": 0.23, "unenhanced_sommerfeld_coefficient_mJ_per_K2_per_mol_of_atoms": 0.54, "density_g_per_cm3": 12.04, "volume_Å3_per_atom": 14.18, "magnetic_order": "none", "formation_energy_with_spin_orbit_eV_per_atom": -1.013, "band_gap_with_spin_orbit_eV": 0.0, "states_at_fermi_level_with_spin_orbit_per_eV_per_atom": 0.23, "dimensions_of_bonding": 3, "is_polar": false, "nearest_neighbours_Å": {"Hf–C": 2.23, "Hf–Ge": 2.85}, "neighbours": {"Hf1": "3 C at 2.23 Å, 3 Ge at 2.85 Å and 9 Hf (3 at 3.22 and 6 at 3.31 Å)", "Hf2": "6 C (3 at 2.30 and 3 at 2.38 Å) and 12 Hf (3 at 3.21, 3 at 3.22 and 6 at 3.31 Å) [HfC₆ octahedron]", "Ge": "6 Hf at 2.85 Å [distorted trigonal prism]", "C1": "6 Hf at 2.30 Å", "C2": "6 Hf (3 at 2.23 and 3 at 2.38 Å)"}, "shortest_distances_of_other_pairs_Å": {"Ge–Ge": 3.31}, "lowest_mixture_of_other_formulas": [{"formula": "Hf5GeC4", "space_group": "P6_3/mmc", "share_of_atoms": 0.625, "formation_energy_eV_per_atom": -1.026, "structure_is_from": "our own calculations"}, {"formula": "Hf3GeC2", "space_group": "P6_3/mmc", "share_of_atoms": 0.375, "formation_energy_eV_per_atom": -0.984, "structure_is_by_analogy": true}], "energy_above_that_mixture_meV_per_atom": -2}, "notes_on_the_results": {"notes": ["Through its 3 C, Hf1 shares edges with 3 Hf, and corners with 9 Hf (Hf–C–Hf 95 to 175°). Through its 6 C, Hf2 shares edges with 12 Hf, and corners with 6 Hf (Hf–C–Hf 175 to 180°). That count leaves out Ge.", "The formation energy is relative to hcp Hf, diamond Ge and graphite.", "The relaxed crystal is itself among the listed phases, one built by analogy with a form of Hf₄C₃As.", "No lower state came from starting with parallel spins.", "Its electrons could fill whole bands, but these overlap the next by at least 1.70 eV."]}, "run_times": {"relaxation_and_ground_state": ["The learned potential PET-MAD, first guess at the structure, which DFT may not use (16 atoms): 13 s on 4 vCPUs (Intel Xeon).", "r²SCAN single point, 4 runs (16 atoms): from 13 s (49 k-points, spin-polarised) to 32 s (242 k-points, spin-polarised, light settings) on 4 vCPUs (AMD EPYC), summing to 83 s.", "r²SCAN single point (16 atoms, 675 k-points): 9 s on 16 vCPUs (AMD EPYC).", "r²SCAN relaxation (16 atoms, 242 k-points, 5 steps): 13 s on 16 vCPUs (AMD EPYC).", "r²SCAN single point with band energies (16 atoms, 288 k-points, bands at 106 k-points): 16 s on 16 vCPUs (AMD EPYC).", "r²SCAN single point with density of states (16 atoms, 162 k-points, 1,296-point k-mesh for the density of states): 12 s on 16 vCPUs (AMD EPYC).", "r²SCAN+SOC single point with density of states (16 atoms, 162 k-points, 1,296-point k-mesh for the density of states): 54 s on 16 vCPUs (AMD EPYC).", "Together these used 34 vCPU-minutes."]}}